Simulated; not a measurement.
{"formula": "C20H12FeN8Pd", "space_group": "P-1", "property": "electric field gradients and quadrupole couplings", "method": {"name": "r²SCAN+rVV10", "program": "dft", "known_error": "In our tests on 74 crystals, 83 quadrupole couplings of various elements lay typically 10% from the measured ones, and within 25% four times in five, though small ones can be far off."}, "notes": ["The gradients are for atoms at rest. Vzz is the tensor's principal value of largest size. A coupling is the size of eQVzz/h, for the isotope's tabulated quadrupole moment Q (Stone, IAEA, INDC(NDS)-0833, 2021). A site's number counts its element's sites in the structure's order.", "Our tests had no ²H, and no ¹⁴N in a molecule. Where water or a CH₃, NH₃ or NH₄ group turns, a measured coupling is an average, and can be far smaller.", "The remaining notes are on the crystal's structure and ground state.", "The gap in r²SCAN+rVV10 is typically 20 to 30% too narrow, by our tests."], "values": {"sites": {"Fe": {"Vzz_1e21_V_per_m2": -2.3, "asymmetry": 0.18}, "Pd": {"Vzz_1e21_V_per_m2": null}, "C1": {"Vzz_1e21_V_per_m2": 3.66, "asymmetry": 0.15}, "C2": {"Vzz_1e21_V_per_m2": 3.06, "asymmetry": 0.06}, "C3": {"Vzz_1e21_V_per_m2": 3.03, "asymmetry": 0.24}, "C4": {"Vzz_1e21_V_per_m2": 3.0, "asymmetry": 0.08}, "C5": {"Vzz_1e21_V_per_m2": 3.09, "asymmetry": 0.69}, "C6": {"Vzz_1e21_V_per_m2": 3.1, "asymmetry": 0.32}, "C7": {"Vzz_1e21_V_per_m2": 3.33, "asymmetry": 0.11}, "C8": {"Vzz_1e21_V_per_m2": 2.98, "asymmetry": 0.24}, "C9": {"Vzz_1e21_V_per_m2": -4.73, "asymmetry": 0.07}, "C10": {"Vzz_1e21_V_per_m2": -4.76, "asymmetry": 0.05}, "N1": {"Vzz_1e21_V_per_m2": -6.66, "asymmetry": 0.49, "Vzz_axis": "at 47° to its shortest bond (to C)", "isotope": "14N", "quadrupole_coupling_size_MHz": 3.29, "highest_NQR_line_MHz": 2.88}, "N2": {"Vzz_1e21_V_per_m2": -5.05, "asymmetry": 0.14, "Vzz_axis": "towards a neighbouring C", "isotope": "14N", "quadrupole_coupling_size_MHz": 2.5, "highest_NQR_line_MHz": 1.96}, "N3": {"Vzz_1e21_V_per_m2": -11.2, "asymmetry": 0.16, "Vzz_axis": "at 45° to its shortest bond (to C)", "isotope": "14N", "quadrupole_coupling_size_MHz": 5.54, "highest_NQR_line_MHz": 4.38}, "N4": {"Vzz_1e21_V_per_m2": -5.11, "asymmetry": 0.17, "Vzz_axis": "towards a neighbouring C", "isotope": "14N", "quadrupole_coupling_size_MHz": 2.53, "highest_NQR_line_MHz": 2.0}, "H1": {"Vzz_1e21_V_per_m2": 2.83, "asymmetry": 0.06, "isotope": "2H", "quadrupole_coupling_size_MHz": 0.196, "highest_NQR_line_MHz": 0.15}, "H2": {"Vzz_1e21_V_per_m2": 2.8, "asymmetry": 0.06, "isotope": "2H", "quadrupole_coupling_size_MHz": 0.194, "highest_NQR_line_MHz": 0.148}, "H3": {"Vzz_1e21_V_per_m2": 2.78, "asymmetry": 0.08, "isotope": "2H", "quadrupole_coupling_size_MHz": 0.192, "highest_NQR_line_MHz": 0.148}, "H4": {"Vzz_1e21_V_per_m2": 2.77, "asymmetry": 0.07, "isotope": "2H", "quadrupole_coupling_size_MHz": 0.192, "highest_NQR_line_MHz": 0.147}, "H5": {"Vzz_1e21_V_per_m2": 2.86, "asymmetry": 0.05, "isotope": "2H", "quadrupole_coupling_size_MHz": 0.198, "highest_NQR_line_MHz": 0.151}, "H6": {"Vzz_1e21_V_per_m2": 2.75, "asymmetry": 0.07, "isotope": "2H", "quadrupole_coupling_size_MHz": 0.19, "highest_NQR_line_MHz": 0.146}}}, "structure": {"cell": {"a": 7.04, "b": 7.081, "c": 9.925, "alpha": 72.32, "beta": 74.01, "gamma": 89.84}, "sites": [["Fe", "1a", 0, 0, 0], ["Pd", "1e", 0.5, 0.5, 0], ["C", "2i", 0.0746, 0.6148, 0.7114], ["C", "2i", 0.0611, 0.2381, 0.4896], ["C", "2i", 0.086, 0.3198, 0.3375], ["C", "2i", 0.1284, 0.7802, 0.4085], ["C", "2i", 0.1398, 0.8604, 0.258], ["C", "2i", 0.2171, 0.172, 0.5513], ["C", "2i", 0.2635, 0.6322, 0.6097], ["C", "2i", 0.2926, 0.7155, 0.4601], ["C", "2i", 0.3072, 0.7011, 0.9725], ["C", "2i", 0.3213, 0.3073, 0.9737], ["N", "2i", 0.0172, 0.0917, 0.7893], ["N", "2i", 0.1892, 0.8155, 0.9712], ["N", "2i", 0.1995, 0.1064, 0.6927], ["N", "2i", 0.2049, 0.1936, 0.9716], ["H", "2i", 0.0568, 0.5495, 0.8285], ["H", "2i", 0.232, 0.3323, 0.2598], ["H", "2i", 0.2808, 0.8824, 0.1738], ["H", "2i", 0.3655, 0.1752, 0.4794], ["H", "2i", 0.3865, 0.5778, 0.6524], ["H", "2i", 0.4381, 0.7327, 0.3809]], "relaxed_in": "r²SCAN+rVV10", "starting_structure": "a measured one from the Crystallography Open Database"}, "ground_state": {"method": "r²SCAN+rVV10", "program": "dft", "energy_above_hull_meV_per_atom": 264, "magnetic_order": "none"}, "notes_on_the_results": {"notes": ["In 10²¹ V/m², Vzz comes out as +12.3 (asymmetry 0.10) at Pd. That isn't given as a value, since it's what is left of large parts that cancel, on which our codes have disagreed.", "By Löwdin's projections, N1's p orbital along the axis of Vzz holds 1.46 electrons, and the two across it 1.15 each on average; N3's p orbital along the axis of Vzz holds 1.58 electrons, and the two across it 1.07 each on average; N4's p orbital along the axis of Vzz holds 1.42 electrons, and the two across it 1.21 each on average. These counts move charge from anions to cations, so they compare only between sites with like neighbours, and to about 0.03 electron. In our tests such counts followed large changes of a gradient, but not always those of about 10%."]}, "run_times": {"this_property": ["r²SCAN+rVV10 single point with electric field gradients (42 atoms, 120 k-points): 25 s on 16 vCPUs (AMD EPYC).", "r²SCAN+rVV10 single point (42 atoms, 120 k-points): 38 s on 16 vCPUs (AMD EPYC).", "Together these used 17 vCPU-minutes."]}}